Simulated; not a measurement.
{"formula": "PbSe", "space_group": "Fm-3m", "property": "a dopant's or impurity's charge states, levels and formation energy", "of": {"defect": "interstitial O"}, "series": ["Guests between the atoms in PbSe (Fm-3m)", "O between the atoms in different crystals"], "results": {"r²SCAN+rVV10": {"method": {"name": "r²SCAN+rVV10 supercell at one k-point, searched from several starting structures in PBEsol, corrected for its size, and set against HSE06's band edges, with the energies of the states that are stable or nearly so from a larger supercell of 128 atoms at four k-points", "program": "VASP 6.6.1 for the supercells and the alignment of the band edges, and our DFT code for the host's permittivities, gap in HSE06 and competing phases, with our own scripts for the search, the relaxations and the size correction", "known_error": "As it's run here, against 10 measured levels of interstitials (all in Si or Ge), this method was 0.08 eV off on average, or 7% of the gap (18% at worst), where guessing mid-gap is 27% off. Any that it didn't find in the gap (2) count as at its edge. That passed our mark. For impurities of all sorts it missed our pass mark in Ge, since it lacked over a fifth of the levels and it often mistook the change from one guest to another: 29 levels were 24% of the gap off on average, and mostly too high. The tests of the method as it's run here weren't blind: the calculation, and our rules for which values count, were refined after results on those cases had been seen, though nothing was fitted to them. Formation energies were checked only for 8 interstitial 3d metals in Si, and were 0.43 eV (16%) from measured ones on average, and mostly too low.", "formation_energies": "They are VASP's, all raised by 0.04 eV, which is our DFT code's difference from it on single points at a charge of −2, each with its own elements. That is because VASP's PAW files here are lighter."}, "values": {"host_band_gap_in_HSE06_eV": 0.72, "stable_charges": [0, -2], "further_charges_may_be_stable": true, "transition_levels": [{"charges": "0/-2", "above_valence_band_eV": 0.15, "below_conduction_band_eV": 0.57}], "formation_energy_with_fermi_level_at_valence_band_top_eV": {"0": 1.27, "-2": 1.56}, "formation_energy_with_fermi_level_in_mid_gap_eV": 0.84, "growth_for_these_energies": {"favours_the_defect": "most", "chemical_potentials_from_elements_at_0_K_eV": {"O": -1.49}, "in_equilibrium_with": ["solid PbSeO₃ from the Materials Project"]}}, "bader_charges": {"method": "Bader's partition of r²SCAN+rVV10's density in our DFT code, on VASP's structures and spins, in units of e. They are usually much smaller than formal charges.", "by_the_cell's_charge": {"0": {"guest": -1.1, "nearest_neighbours": [{"element": "Se", "count": 1, "mean_charge": -0.07, "in_the_perfect_crystal": -0.96}]}, "−2": {"guest": -1.23, "nearest_neighbours": [{"element": "Pb", "count": 4, "mean_charge": 1.04, "in_the_perfect_crystal": 0.96}]}}}, "second_code": {"method": "Our DFT code repeated the stable states in r²SCAN+rVV10 as single points on VASP's structures and spins, with its own PAW files and its own energies of the elements. It then searched each for a lower electronic state, with the spin free and the atoms held. The structures, the band edges, any change in a larger supercell and any hydrogen-like estimate are taken from the first calculation, so those aren't checked.", "levels_above_valence_band": {"(0/−2)": {"VASP_eV": 0.15, "dft_eV": 0.13, "difference_as_percent_of_the_gap": -2.1}}, "formation_energy_from_the_elements_in_mid_gap": {"VASP_eV": -0.69, "dft_eV": -0.65, "difference_as_percent": 6.4}, "search_by_charge": {"0": "It found no state more than 0.05 eV lower.", "−2": "It found no state more than 0.05 eV lower."}}}, "HSE06": {"method": {"name": "HSE06 supercell at one k-point, with the atoms relaxed from where r²SCAN+rVV10 left them after a search in PBEsol, and corrected for its size, with r²SCAN+rVV10's changes of energy in a larger supercell of 128 atoms at four k-points", "program": "Our DFT code, after the semilocal runs in VASP 6.6.1, with our own scripts for the search, the relaxations and the size correction", "known_error": "As it's run here, against 9 measured levels of interstitials (all in Si or Ge), this method was 0.13 eV off on average, or 12% of the gap (28% at worst), where guessing mid-gap is 26% off. Any that it didn't find in the gap (2) count as at its edge. That missed our pass mark, since it lacked over a fifth of the levels. It gave no value for 1 more. For impurities of all sorts it missed our pass mark in Ge, since it lacked over a fifth of the levels and it often mistook the change from one guest to another: 30 levels were 24% of the gap off on average, and mostly too high. The tests of the method as it's run here weren't blind: the calculation, and our rules for which values count, were refined after results on those cases had been seen, though nothing was fitted to them."}, "values": {"host_band_gap_eV": 0.72, "stable_charges": [0, -2], "further_charges_may_be_stable": true, "transition_levels": [{"charges": "0/-2", "above_valence_band_eV": 0.24, "below_conduction_band_eV": 0.48}]}}, "DD-RSH-CAM": {"method": {"name": "DD-RSH-CAM supercell at one k-point, with the atoms relaxed from where r²SCAN+rVV10 left them after a search in PBEsol, and corrected for its size, with r²SCAN+rVV10's changes of energy in a larger supercell of 128 atoms at four k-points", "program": "Our DFT code, after the semilocal runs in VASP 6.6.1, with our own scripts for the search, the relaxations and the size correction", "known_error": "As it's run here, against 9 measured levels of interstitials (all in Si or Ge), this method was 0.23 eV off on average, or 20% of the gap (54% at worst), and mostly too high, where guessing mid-gap is 26% off. Any that it didn't find in the gap (2) count as at its edge. That missed our pass mark, since it lacked over a fifth of the levels. It gave no value for 1 more. For impurities of all sorts it missed our pass mark in Ge, since it lacked over a fifth of the levels and it often mistook the change from one guest to another: 30 levels were 23% of the gap off on average, and mostly too high. The tests of the method as it's run here weren't blind: the calculation, and our rules for which values count, were refined after results on those cases had been seen, though nothing was fitted to them."}, "values": {"host_band_gap_eV": 0.54, "stable_charges": [0, -2], "further_charges_may_be_stable": true, "transition_levels": [{"charges": "0/-2", "above_valence_band_eV": 0.14, "below_conduction_band_eV": 0.39}]}}}, "agreement": "The functionals r²SCAN+rVV10, HSE06 and DD-RSH-CAM agree that this defect can turn negative (an acceptor level), and that it is stable at a charge of 0 and −2. A level counts here however deep it is, and needn't dope the crystal. Further charges may be stable in each. The one level that can be compared is (0/−2): r²SCAN+rVV10, HSE06 and DD-RSH-CAM put it 21%, 33% and 26% of the way up their gaps, and differ by 12% of the gap. These results aren't independent: the hybrids start from r²SCAN+rVV10's structures and spins, or from each other's, and try no other charge, and r²SCAN+rVV10 takes HSE06's band edges.", "formation_energy_from_the_elements_in_mid_gap": {"about": "The guest comes from its element at 0 K, and any atom that it replaces returns to its own, so no compound limits their chemical potentials. The Fermi level is in the middle of HSE06's gap, and each method has its own lowest charge there. The elements have r²SCAN's structures and magnetic orders in each method, but for weak moments and moves worth under 0.05 eV, and any change that r²SCAN found in a larger supercell is added in each. Unless it's noted otherwise, the r²SCAN and rev-vdW-DF2 values are VASP's, shifted by our DFT code's difference from it on single points in r²SCAN. The HSE06 value comes from the same code and supercells as its levels, with no dispersion forces. The rev-vdW-DF2 value comes from single points in VASP on r²SCAN's structures and spins, at each charge within 0.5 eV of the lowest in r²SCAN. HSE06's and rev-vdW-DF2's formation energies haven't been checked against measurements.", "r²SCAN+rVV10": {"program": "VASP, shifted towards our DFT code", "charge": -2, "energy_eV": -0.65}, "HSE06": {"program": "our DFT code", "charge": -2, "energy_eV": -0.11, "by_charge_with_fermi_level_at_valence_band_top_eV": {"0": 0.13, "−2": 0.61}}, "rev-vdW-DF2": {"program": "VASP, shifted towards our DFT code", "charge": -2, "energy_eV": -0.69}, "agreement": {"on_the_sign": "they agree", "spread_eV": 0.58, "spread_as_percent_of_the_mean_size": 120}}, "explaining_quantities": {"about": "These are for the first supercell, and the charges that came out stable, except those whose energy is only an estimate. Each functional relaxes from the last one's structure, and stops once it's predicted to gain under 8 meV more (16 in r²SCAN, after its first step), so distances may be a few hundredths of an Å off its own minimum, or still the last one's. One k-point can split bonds that should be equal, by as much as 6% for a soft centre in a narrow gap, and so a splitting of that size doesn't show a real distortion. A guest's move off its site may be false too. Orbitals are Kohn–Sham ones at the supercell's one k-point, which misses the band edges, and count from that functional's own valence-band top with no correction for the cell's charge, so they aren't transition levels. The nearest atoms needn't all be bonded.", "host_band_edges_on_r²SCAN+rVV10's_structure_with_the_mean_potentials_aligned": {"r²SCAN+rVV10": {"valence_band_top_eV": 0.0, "conduction_band_bottom_eV": 0.57}, "HSE06": {"valence_band_top_eV": -0.12, "conduction_band_bottom_eV": 0.61}}, "host_static_permittivity_in_r²SCAN_principal_values": [215.4, 215.4, 215.4], "r²SCAN+rVV10": {"moments_and_shares": "within VASP's atomic spheres", "by_charge": {"0": {"nearest_atoms_Å": {"Se": [1.83], "Pb": [2.44, 2.46, 2.67]}, "largest_move_of_a_host_atom_Å": 0.59, "the_cell's_moment_μB": 0, "highest_filled_orbital": {"eV": -0.32, "percent_on_the_guest": 2}, "lowest_empty_orbital": {"eV": 0.92, "percent_on_the_guest": 0}}, "-2": {"no_atom_moved_in_this_functional": true, "nearest_atoms_Å": {"Pb": [2.33, 2.33, 2.33, 2.33]}, "largest_move_of_a_host_atom_Å": 0.34, "the_cell's_moment_μB": 0, "highest_filled_orbital": {"eV": -0.3, "percent_on_the_guest": 0}, "lowest_empty_orbital": {"eV": 0.94, "percent_on_the_guest": 0}}}}, "HSE06": {"moments_and_shares": "Hirshfeld's and Voronoi's, in our DFT code", "by_charge": {"0": {"nearest_atoms_Å": {"Se": [1.8], "Pb": [2.44, 2.46, 2.7]}, "largest_move_of_a_host_atom_Å": 0.58, "the_cell's_moment_μB": 0, "highest_filled_orbital": {"eV": -0.37, "percent_on_the_guest": 1}, "lowest_empty_orbital": {"eV": 1.1, "percent_on_the_guest": 0}}, "-2": {"nearest_atoms_Å": {"Pb": [2.31, 2.31, 2.31, 2.31]}, "largest_move_of_a_host_atom_Å": 0.36, "the_cell's_moment_μB": 0, "highest_filled_orbital": {"eV": -0.36, "percent_on_the_guest": 0}, "lowest_empty_orbital": {"eV": 1.1, "percent_on_the_guest": 0}}}}, "DD-RSH-CAM": {"moments_and_shares": "Hirshfeld's and Voronoi's, in our DFT code", "by_charge": {"0": {"nearest_atoms_Å": {"Se": [1.77], "Pb": [2.42, 2.45, 2.7]}, "largest_move_of_a_host_atom_Å": 0.55, "the_cell's_moment_μB": 0, "highest_filled_orbital": {"eV": -0.4, "percent_on_the_guest": 1}, "lowest_empty_orbital": {"eV": 0.92, "percent_on_the_guest": 0}}, "-2": {"nearest_atoms_Å": {"Pb": [2.29, 2.29, 2.3, 2.3]}, "largest_move_of_a_host_atom_Å": 0.37, "the_cell's_moment_μB": 0, "highest_filled_orbital": {"eV": -0.39, "percent_on_the_guest": 0}, "lowest_empty_orbital": {"eV": 0.93, "percent_on_the_guest": 0}}}}}, "structure": {"host": {"relaxed_in": "r²SCAN+rVV10", "relaxed_by": "our DFT code", "cell": {"a": 6.141}, "sites": [["Pb", "4a", 0, 0, 0], ["Se", "4b", 0.5, 0.5, 0.5]], "starting_structure": "a measured one from the Crystallography Open Database"}, "defect_in_r²SCAN+rVV10": {"supercell_vectors_Å": [[9.211, 0.0, -9.211], [0.0, 9.211, -9.211], [9.211, 9.211, 0.0]], "the_16_nearest_atoms_from_the_guest_by_charge_Å": {"0": [["Se", -1.11, 0.79, 1.22], ["Pb", -0.68, 0.47, -2.3], ["Pb", 2.31, 0.47, 0.7], ["Pb", -0.75, -2.43, 0.8], ["Se", 2.38, 0.5, -2.31], ["Se", -0.75, -2.59, -2.24], ["Se", 2.3, -2.58, 0.82], ["Pb", -0.77, 3.77, 0.85], ["Pb", -4.06, 0.48, 0.78], ["Pb", 2.34, -2.6, -2.27], ["Pb", -0.72, 0.46, 4.15], ["Se", -0.75, 3.57, -2.2], ["Se", 2.26, 3.59, 0.81], ["Se", -3.79, 0.49, -2.2], ["Se", 2.28, 0.49, 3.89], ["Se", -3.88, -2.55, 0.83]], "-2": [["Pb", 1.36, -1.31, -1.36], ["Pb", -1.36, -1.31, 1.37], ["Pb", -1.34, 1.35, -1.35], ["Pb", 1.35, 1.34, 1.35], ["Se", -1.71, -1.69, -1.71], ["Se", 1.71, -1.69, 1.71], ["Se", -1.71, 1.76, 1.7], ["Se", 1.71, 1.76, -1.71], ["Se", -1.54, -4.54, 1.53], ["Se", 1.54, -4.54, -1.54], ["Se", 1.52, 4.61, 1.52], ["Se", -1.52, 4.61, -1.52], ["Se", 4.6, 1.56, 1.54], ["Se", 1.54, 1.56, 4.59], ["Se", -4.6, 1.56, -1.55], ["Se", -4.62, -1.53, 1.53]]}}}, "notes": {"on all the methods": ["Charges from 0 to −2 were calculated, in a supercell of 54 atoms whose images lie 13.0 Å apart. There, at one mean-value k-point, away from Γ, VASP relaxed 59 defect structures with PBEsol, and then, with r²SCAN+rVV10, the best at each charge that the defect held. A relaxation stops, often at its first step in the second functional, once it is predicted to gain under 4 meV more in the first or 8 meV in the second (16 after its first step), and that gain is counted. One that runs out of steps may have up to 50 meV left. The size correction (after Kumagai and Oba) uses a static permittivity of over 200. Of the structures in PBEsol, 48 began from random places, at charges of 0 and −2, and 14 of these came to no usable end. An earlier best structure at each such charge was also relaxed further in PBEsol, towards a tolerance of 0.2 meV. Where PBEsol left other forms near the best there, the lowest few were relaxed in r²SCAN+rVV10 too. Last, two in PBEsol began from the best structure of a nearby charge. That stage found no clearly lower state that is counted. Since the first supercell's size can decide between close structures, three more of them, at a charge of 0, were relaxed in r²SCAN+rVV10 in a larger one too. No clearly lower state came of that.", "No run was made at a positive charge, since the search stops where PBEsol shows no level of the defect's own for more holes, so such a state isn't ruled out.", "Only its likeliest places and some random ones were calculated, so a lower one may have been missed.", "A guest that takes a host atom's site, and leaves that atom between the others, can count as this defect too, but the search often misses such forms. The values aren't compared with those of the two as separate defects, which may cost less.", "Only the nearest neighbours are listed, so longer bonds may be left out.", "Every value leaves out spin–orbit coupling, which in r²SCAN+rVV10 narrows the host's gap by 0.54 eV (95%).", "The host was relaxed with its symmetry kept. On a coarser k-mesh that both codes took, VASP's gap with the supercell's PAW files differs from our DFT code's in HSE06 by +0.020 eV (+2.7%), and in DD-RSH-CAM by +0.061 eV (+11.4%). The conduction-band bottom is set by our DFT code's gap, so depths below it from VASP's cells would change by as much against VASP's own.", "DD-RSH-CAM's share of exact exchange comes from the electronic permittivity in r²SCAN, and wasn't made self-consistent. Fitted to the screening in the random-phase approximation on r²SCAN's bands, its inverse range is 1.19 Å⁻¹.", "Spin–orbit coupling closes the host's gap in r²SCAN, or nearly does, and may invert its bands, so that gap's change may understate how far the edges move.", "The search can still miss a lower structure. In 91 settled defects of a random sample, twelve further random starting structures at each charge that they held lowered the least energy at some Fermi level by over 0.1 eV in 11, in r²SCAN's first supercell. The median of those falls was 0.4 eV (17% of the gap), and the largest 1.9 eV. Counting unstable charges too, 27 of 424 states fell by over 0.1 eV. This record's search had one more round than was tested there, and how often that still misses a structure wasn't measured.", "To scale any error here, 0.1 eV is 14% of this crystal's gap in HSE06. The tests and other runs of ours that the methods' notes cite mostly used earlier builds of the programs."], "on r²SCAN+rVV10": ["Aligned by the mean electrostatic potential, HSE06's valence-band top lies 0.12 eV below r²SCAN+rVV10's, and its conduction-band bottom 0.03 eV above r²SCAN+rVV10's, whose gap is 0.57 eV with the supercell's settings. Unless it is said below, a deep level stays put while those edges move, so its depth changes by that edge's shift.", "With r²SCAN+rVV10, VASP also relaxed the states that are stable or nearly so in a larger supercell, of 128 atoms whose images lie 17.4 Å apart, and corrected them likewise. That changed their energies by +0.12 eV at 0 and +0.06 eV at −2. In that cell they and the perfect crystal were last relaxed with four k-points in place of one, which by itself changed their energies by up to 0.04 eV. The results include those changes, while the structures are the first cell's. Any other charge takes the change of the nearest one that was repeated. Counting from the valence-band top, the first cell alone gave (0/−2) at 0.18 eV.", "The level (0/−2) takes more than one electron at once (negative U), and there the charge −1 lies 0.15 eV higher by a hydrogen-like estimate.", "At a charge of −2, it has 4 Pb at 2.33 Å. At a charge of 0, it has 1 Se at 1.83 Å.", "From its element at 0 K, whatever else that would form, it costs 1.49 eV less.", "O₂ is taken as no richer than at 1000 K and 1 bar, and all else is at 0 K.", "The chemical potentials rest on energies at 0 K in r²SCAN+rVV10, by our DFT code, of the elements, the host and any competing phases, each relaxed within its symmetry and searched for lower magnetic states in small cells. Those phases were picked from lists of known and predicted crystals by earlier calculations and learned potentials' estimates, so one may have been missed. Unmeasured cells that seem to be only the host with a little of the guest weren't counted."], "on HSE06": ["Our DFT code then relaxed the perfect cell and two of the defect's structures in HSE06, on the same lattice but without dispersion forces. The perfect cell's atoms hardly moved. The valence-band top is the perfect cell's highest level, moved by HSE06's step from its k-point to the true top, and the gap of 0.7 eV is HSE06's by our DFT code.", "At each structure's end our DFT code searched for a lower electronic state, with the net spin free. The atoms were held in that search, so it can miss a state that is lower only once they have moved. For the states that count it found none more than 0.03 eV lower.", "With r²SCAN+rVV10, VASP also relaxed the states that are stable or nearly so in a larger supercell, of 128 atoms whose images lie 17.4 Å apart, and corrected them likewise. That changed their energies by +0.12 eV at 0 and +0.06 eV at −2. In that cell they and the perfect crystal were last relaxed with four k-points in place of one, which by itself changed their energies by up to 0.04 eV. HSE06 wasn't run in that cell, and its energies at those charges are given the same changes. Any other charge takes the change of the nearest one that was repeated.", "As the Fermi level rises through the gap, the defect's charge goes from 0 to −2. (0/−2) lies 0.24 eV above the valence-band top and 0.48 eV below the conduction-band bottom. It takes more than one electron at once (negative U), and there the charge −1 lies 0.24 eV higher by a hydrogen-like estimate. No positive state was found to be stable in the gap.", "Counting from the valence-band top, the study from r²SCAN+rVV10's energies, in the same gap, has (0/−2) at 0.15 eV.", "At a charge of −2, it has 4 Pb at 2.31 Å. At a charge of 0, it has 1 Se at 1.80 Å.", "The defect's own relaxation in HSE06 gained 0.02 eV at 0 and 0.01 eV at −2."], "on DD-RSH-CAM": ["Our DFT code then relaxed the perfect cell and two of the defect's structures in DD-RSH-CAM, on the same lattice but without dispersion forces. The perfect cell's atoms hardly moved. The valence-band top is the perfect cell's highest level, moved by DD-RSH-CAM's step from its k-point to the true top, and the gap of 0.5 eV is DD-RSH-CAM's by our DFT code. DD-RSH-CAM's share of exact exchange falls from 100% at short range to 6% at long range, which is the inverse of the crystal's electronic permittivity, and is half way between at 0.4 Å.", "At each structure's end our DFT code searched for a lower electronic state, with the net spin free. The atoms were held in that search, so it can miss a state that is lower only once they have moved. For the states that count it found none more than 0.03 eV lower.", "With r²SCAN+rVV10, VASP also relaxed the states that are stable or nearly so in a larger supercell, of 128 atoms whose images lie 17.4 Å apart, and corrected them likewise. That changed their energies by +0.12 eV at 0 and +0.06 eV at −2. In that cell they and the perfect crystal were last relaxed with four k-points in place of one, which by itself changed their energies by up to 0.04 eV. DD-RSH-CAM wasn't run in that cell, and its energies at those charges are given the same changes. Any other charge takes the change of the nearest one that was repeated.", "As the Fermi level rises through the gap, the defect's charge goes from 0 to −2. (0/−2) lies 0.14 eV above the valence-band top and 0.39 eV below the conduction-band bottom. It takes more than one electron at once (negative U), and there the charge −1 lies 0.14 eV higher by a hydrogen-like estimate. No positive state was found to be stable in the gap.", "Counting from the valence-band top, the study from r²SCAN+rVV10's energies, in HSE06's gap of 0.7 eV, has (0/−2) at 0.15 eV. That puts (0/−2) 0.57 eV below HSE06's conduction-band bottom.", "At a charge of −2, it has 4 Pb at 2.30 Å. At a charge of 0, it has 1 Se at 1.77 Å.", "The defect's own relaxation in DD-RSH-CAM gained 0.04 eV at 0 and 0.02 eV at −2."]}, "run_times": ["HSE06 single point, with a search for lower states, in our DFT code (54 atoms): 730 s on 8 vCPUs (Intel Xeon).", "HSE06 relaxation, with a search for lower states, in our DFT code, 3 runs (54 to 55 atoms): 418 to 937 s each on 8 vCPUs (AMD EPYC, Intel Xeon).", "HSE06 band edges of the host in our DFT code (2 atoms): 22 s on 16 vCPUs (Intel Xeon).", "DD-RSH-CAM single point, with a search for lower states, in our DFT code (54 atoms): 1,768 s on 8 vCPUs (Intel Xeon).", "DD-RSH-CAM relaxation, with a search for lower states, in our DFT code, 3 runs (54 to 55 atoms): 965 to 1,116 s each on 8 vCPUs (AMD EPYC, Intel Xeon).", "DD-RSH-CAM band edges of the host in our DFT code (2 atoms): 9 s on 16 vCPUs (AMD EPYC).", "HSE06 single point of a reference in our DFT code (2 atoms): 10 s on 8 vCPUs (AMD EPYC).", "r²SCAN+rVV10 single point, with a search for lower states, in our DFT code, 3 runs (54 to 55 atoms): 108 to 120 s each on 8 vCPUs (Intel Xeon).", "r²SCAN+rVV10 single point of a reference in our DFT code (2 atoms): 19 s on 8 vCPUs (AMD EPYC)."]}